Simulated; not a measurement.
{"formula": "Ti3ZnC", "space_group": "Pm-3m", "property": "electron–phonon coupling and superconductivity", "method": {"name": "Harmonic phonons and their coupling to the electrons by linear response in r²SCAN, without spin–orbit coupling, and then the isotropic Eliashberg equations, with an assumed μ* of 0.13, the conventional value (arXiv:cond-mat/9604124), which we take at the phonons' root mean square energy", "program": "dft", "known_error": "In our tests on 39 superconductors it gave 0.3 to 5.5 times the measured transition temperature, and typically 1.3 times, on 20 its λ was typically 1.5 times the value inferred from experiment, and a few metals that hardly superconduct, or don't, got transitions of up to 12 K."}, "notes": ["The mesh of phonons stands for a supercell 12 Å wide. The electrons' smearing of 0.4 eV, with which the phonons were calculated, can hide a weak charge-density wave. For the sums over the Fermi surface, the phonons and their coupling were interpolated onto a much denser mesh.", "A transition temperature of zero means that none was found down to 0.1 K."], "caution": "Some of these results are doubtful; see the notes after them.", "values": {"electron_phonon_coupling_lambda": 0.31, "lambda_by_the_element_that_moves": {"Ti": 0.24, "Zn": 0.06, "C": 0.02}, "three_lowest_branches_share_of_lambda_percent": 21, "most_strongly_coupled_share_of_the_zone_that_gives_half_of_lambda_percent": 35, "superconducting_temperature_K": 0.0, "superconducting_temperature_at_other_mu_star_K": {"0.10": 0.18, "0.16": 0}, "superconducting_temperature_anisotropic_K": 0.0, "sommerfeld_coefficient_with_phonon_enhancement_mJ_per_K2_per_mol_of_formula_units": 9.0, "states_of_both_spins_at_fermi_level_per_eV_per_atom": 0.58, "plasma_energy_eV": 3.5, "root_mean_square_fermi_speed_1e6_m_per_s": 0.34, "coupling_weighted_logarithmic_mean_phonon_energy_meV": 25, "coupling_weighted_root_mean_square_phonon_energy_meV": 32, "lambda_times_mean_square_phonon_energy_meV2": 310, "phonon_energy_below_which_half_of_lambda_lies_meV": 26, "highest_phonon_energy_meV": 88}, "structure": {"cell": {"a": 4.149}, "sites": [["Ti", "3c", 0, 0.5, 0.5], ["Zn", "1a", 0, 0, 0], ["C", "1b", 0.5, 0.5, 0.5]], "relaxed_in": "r²SCAN", "starting_structure": "a calculated one from the Alexandria database"}, "ground_state": {"method": "r²SCAN", "program": "dft", "energy_above_hull_meV_per_atom": 7, "magnetic_order": "none"}, "notes_on_the_results": {"notes": ["With an eighth of the points on the mesh for the Fermi surface, λ comes out within 1%. The full mesh's density of states is within 3% of the converged one. The phonons' own mesh wasn't refined. The phonons were calculated directly at none of the wavevectors that would double the primitive cell, so an instability there could be missed.", "The remaining notes are on the crystal's structure and ground state.", "The crystal lies 7 meV per atom above another structure of this formula, one built by analogy with a form of Ti₃NiC, in space group Cmcm."]}, "run_times": {"this_property": ["r²SCAN single point, 2 runs (5 atoms): 4 s (128 k-points) and 6 s (1,372 k-points) on 4 vCPUs (Intel Xeon).", "r²SCAN relaxation (5 atoms, 9×9×9 k-mesh, 4 steps): 8 s on 4 vCPUs (Intel Xeon).", "r²SCAN DFPT electron–phonon coupling with its ground state, Boltzmann resistivity and Eliashberg equations (5 atoms, 9×9×9 k-mesh, 3×3×3 q-mesh, 24×24×24 fine k- and q-mesh): 4.1 min on 16 vCPUs (Intel Xeon).", "Together these used 67 vCPU-minutes."]}}